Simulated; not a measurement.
{"material": "amorphous SiO₂/largely crystalline HfO₂ with an oxide layer of Sn, at 3.6×10¹⁴ cations/cm²", "family": "thinner and thicker dipole layers between amorphous silica and largely crystalline hafnia", "design": {"dopant": "Sn", "codopant": null, "share": 50, "cations": 4}, "added_cations_1e14_per_cm2": {"Sn": 3.63}, "method": "Learned potentials made this structure. NEP89 quenched the two films, and PET-MAD relaxed them, and then, with every mass set to 25 u, melted the middle of the stack at 5000 K, held it at 3200 K for 4.5 ps, cooled it to 1400 K in 9 ps and then to 100 K, and relaxed it. r²SCAN at 500 eV (PAW, Γ point, dipole correction) then relaxed it for up to 12 steps, towards 0.12 eV/Å. Atoms tagged 0 stayed where the potentials put them, and those tagged 2 moved as one body. The undoped stacks' and crystalline oxides' values were calculated beforehand in the DFT code, with the same PAW files. A threshold shift is the vacuum step of a blank, which is the same stack with a layer of HfO₂, less this stack's. The blank's layer has as many cations as this one. What HSE06 adds to the blank is taken from a blank with eight. No cell was tested for whether bonds still join the silica to the hafnia.", "check_against_measurements": "At this dose the method failed its check. With La, Al and Y, mean shifts from the blank were 0.165 V off, where predicting no shift gives 0.166, though the three came out in the measured order. From the stack with no layer, which wasn't the check's zero, they were 0.05 V off. The measured values were interpolated or scaled from other doses, and the other elements and quantities are unchecked at this one. No measured shift was compared for Sn.", "limits": "There is no silicon channel, gate metal or fixed charge, and the layer was put at the interface by hand. The potentials have no explicit long-range electrostatics. PET-MAD's energies favour large dipoles more than r²SCAN's do, so it probably exaggerates differences between layers. The slab's free faces can set its gap. The melt's height is fixed by an assumed volume for each oxide, which the added thickness mostly repeats.", "note": "This is one small glass. Its step scatters from glass to glass by 0.6 to 1.2 V, depending on the layer, so only the mean of many is a prediction. A state's shares are as the DFT code divides it among the atoms, and another division would give other shares.", "zero_of_the_shifts": "The blank only adds HfO₂ to HfO₂, which should shift nothing, yet its vacuum step lies 0.21 ± 0.05 V from that of the stack with no layer, for an unknown cause. So the zero of these shifts is unsure by about that much, and those from the blank were mostly more negative than the measured ones. This layer's mean shift is negative from the blank and positive from the stack with no layer, so the calculation doesn't show which way it moves a threshold.", "threshold_shift_of_all_cells_V": {"mean": -0.082, "standard_error": 0.066, "cells": 118, "mean_from_the_stack_with_no_layer": 0.111}, "r2SCAN": {"vacuum_step_hafnia_less_silica_eV": -1.038, "slab_gap_eV": 2.838, "highest_filled_state_shares": {"Si": 0.0, "O": 0.94, "Hf": 0.05, "Sn": 0.0}, "lowest_empty_state_shares": {"Si": 0.03, "O": 0.59, "Hf": 0.07, "Sn": 0.32}, "threshold_shift_V": -0.507, "largest_force_left_eV_per_angstrom": 0.231, "dopants": {"Sn": {"effective_coordination_number": 4.75, "oxygen_bond_angstrom": 2.02, "share_of_its_oxygens_on_Si": 0.47, "share_of_its_oxygens_on_Hf": 0.58}}, "Si_O_Si_bridges": 41, "oxygens_on_one_Si": 15, "O_O_bonds": 0}, "structure_from_the_learned_potentials": {"cell_angstrom": [10.5, 10.5, 28.0], "elements": "Si O Si Si Si O O O O Si O O Si O O O O O Si O O Si O O Si Si O Si O Si O O O O Si O O Si O Si O O O Si Si O Si Si Si O Si O O O Si O O O O O O O O Si O O O O O Si O O O Hf Hf Hf Hf Hf Hf O Hf O Hf O O O O O Hf Hf O O O O Hf O O O Hf O O O O O Hf O O O O Hf Hf Hf Hf O O O O O O O O Hf O Hf O O O Hf O O O O Hf O O O O Hf O Hf O O Hf O O Sn Sn O O Sn Sn O O O O O", "tags": "111101100011101111100011001001100010010001111001001111000110010000110111121221211111212122211222211112121211212212112211112112211122112222221222111111111111", "positions_angstrom": [[9.812, 7.362, 11.968], [8.466, 0.164, 12.261], [6.502, 1.077, 17.948], [2.275, 7.253, 9.517], [8.864, 7.868, 6.441], [10.106, 2.13, 11.922], [1.557, 5.952, 10.162], [5.533, 2.681, 6.779], [7.373, 4.471, 6.139], [2.384, 2.802, 8.994], [3.78, 8.002, 12.661], [9.311, 4.025, 10.362], [4.777, 4.764, 11.848], [10.433, 10.126, 8.67], [4.382, 9.91, 10.787], [8.74, 1.25, 9.895], [9.581, 7.763, 10.385], [3.417, 1.773, 9.801], [8.16, 7.55, 9.546], [9.747, 3.645, 5.49], [7.304, 3.575, 8.583], [9.928, 2.061, 5.87], [5.175, 1.099, 18.878], [2.344, 10.244, 12.567], [4.35, 5.27, 8.899], [6.373, 3.944, 7.289], [2.308, 8.466, 10.566], [0.784, 9.171, 7.658], [3.167, 4.187, 8.78], [1.69, 5.644, 11.758], [0.855, 4.314, 12.131], [6.188, 0.344, 5.76], [8.029, 0.079, 7.605], [1.421, 7.861, 8.343], [0.119, 3.383, 11.057], [2.064, 2.247, 7.531], [4.922, 0.519, 8.113], [6.166, 2.429, 13.082], [10.311, 8.581, 6.52], [8.949, 4.845, 6.272], [3.718, 6.763, 8.978], [7.292, 8.263, 17.18], [0.813, 6.867, 12.375], [8.468, 4.602, 9.119], [4.659, 0.75, 9.699], [1.906, 10.106, 6.974], [2.13, 1.106, 6.398], [8.654, 1.614, 11.48], [5.07, 1.144, 6.612], [5.334, 5.141, 7.63], [9.332, 10.022, 13.626], [8.593, 6.346, 12.275], [6.115, 1.028, 10.364], [7.776, 5.97, 9.616], [7.746, 10.481, 6.0], [3.649, 1.097, 5.814], [9.071, 6.394, 5.766], [5.154, 4.96, 10.284], [3.232, 5.238, 11.994], [9.815, 1.931, 7.499], [0.899, 1.515, 5.399], [5.937, 0.788, 13.218], [9.45, 4.824, 7.828], [9.256, 0.728, 8.438], [8.181, 7.773, 7.926], [7.981, 8.925, 5.56], [5.688, 5.613, 12.872], [8.165, 6.546, 15.015], [8.751, 1.072, 5.282], [3.148, 9.172, 11.735], [7.059, 8.513, 10.24], [1.078, 2.91, 9.873], [2.695, 2.213, 14.081], [6.988, 9.198, 22.288], [3.497, 5.12, 18.511], [8.738, 6.614, 21.189], [5.236, 1.362, 21.187], [1.442, 7.667, 17.28], [5.236, 6.611, 21.19], [9.165, 3.54, 18.67], [7.347, 4.376, 18.83], [8.228, 9.962, 14.837], [1.054, 2.0, 17.405], [5.224, 4.066, 18.514], [1.735, 10.493, 22.658], [1.922, 8.503, 15.461], [10.491, 5.205, 20.71], [3.995, 9.929, 14.694], [10.487, 9.2, 22.289], [1.736, 6.612, 21.194], [10.483, 10.454, 20.705], [1.717, 6.364, 19.048], [1.849, 1.307, 19.122], [3.485, 10.45, 20.703], [10.487, 3.948, 22.291], [6.988, 2.475, 20.899], [1.734, 2.799, 22.714], [5.097, 6.568, 19.077], [8.663, 6.788, 16.885], [3.837, 4.033, 16.347], [8.642, 6.088, 18.91], [8.738, 8.049, 22.716], [2.446, 5.797, 14.385], [5.236, 10.49, 22.66], [8.686, 10.038, 16.899], [10.488, 7.731, 20.899], [0.144, 0.246, 14.135], [7.873, 0.438, 18.494], [8.735, 10.491, 22.664], [5.368, 7.565, 17.392], [8.738, 1.363, 21.189], [3.487, 9.198, 22.287], [0.137, 4.906, 18.675], [1.736, 8.052, 22.718], [3.411, 6.654, 17.025], [6.95, 2.615, 17.506], [6.989, 10.448, 20.703], [3.486, 7.724, 20.902], [6.531, 8.745, 13.074], [1.949, 9.049, 18.497], [6.404, 0.389, 16.447], [5.895, 9.856, 14.802], [10.486, 2.482, 20.896], [7.109, 6.826, 13.445], [0.081, 6.01, 17.001], [6.988, 7.725, 20.9], [8.734, 5.24, 22.661], [3.267, 10.474, 18.509], [10.049, 0.885, 16.956], [7.517, 2.564, 12.145], [5.237, 2.798, 22.713], [3.483, 5.198, 20.707], [2.163, 0.362, 14.49], [0.852, 3.362, 15.956], [6.984, 5.199, 20.705], [3.486, 2.475, 20.9], [5.235, 5.24, 22.663], [3.485, 3.947, 22.291], [8.738, 2.799, 22.716], [1.734, 1.364, 21.185], [6.938, 5.313, 17.01], [5.237, 8.05, 22.714], [6.987, 3.946, 22.289], [1.736, 5.242, 22.67], [2.485, 0.838, 16.637], [5.769, 3.745, 16.363], [2.39, 3.933, 14.94], [1.821, 3.852, 18.412], [9.918, 8.45, 17.064], [3.409, 7.551, 14.58], [6.475, 9.928, 11.496], [4.599, 9.254, 17.614], [4.973, 3.205, 12.291], [6.327, 3.06, 14.573], [9.58, 8.564, 13.02], [5.368, 7.677, 15.195]]}, "structure_after_r2SCAN": {"cell_angstrom": [10.5, 10.5, 28.0], "elements": "Si O Si Si Si O O O O Si O O Si O O O O O Si O O Si O O Si Si O Si O Si O O O O Si O O Si O Si O O O Si Si O Si Si Si O Si O O O Si O O O O O O O O Si O O O O O Si O O O Hf Hf Hf Hf Hf Hf O Hf O Hf O O O O O Hf Hf O O O O Hf O O O Hf O O O O O Hf O O O O Hf Hf Hf Hf O O O O O O O O Hf O Hf O O O Hf O O O O Hf O O O O Hf O Hf O O Hf O O Sn Sn O O Sn Sn O O O O O", "tags": "111101100011101111100011001001100010010001111001001111000110010000110111121221211111212122211222211112121211212212112211112112211122112222221222111111111111", "positions_angstrom": [[9.739, 7.364, 11.87], [8.402, 0.161, 12.147], [6.138, 1.292, 17.748], [2.285, 7.276, 9.529], [8.864, 7.868, 6.441], [10.103, 2.198, 11.924], [1.666, 6.065, 10.388], [5.533, 2.681, 6.779], [7.373, 4.471, 6.139], [2.384, 2.802, 8.994], [3.502, 7.938, 12.519], [9.338, 4.066, 10.352], [4.77, 4.645, 11.775], [10.433, 10.126, 8.67], [4.393, 9.946, 10.796], [8.765, 1.294, 9.874], [9.533, 7.81, 10.308], [3.406, 1.764, 9.786], [8.108, 7.543, 9.524], [9.747, 3.645, 5.49], [7.304, 3.575, 8.583], [9.928, 2.061, 5.87], [4.756, 1.237, 18.598], [2.201, 10.295, 12.363], [4.35, 5.27, 8.899], [6.373, 3.944, 7.289], [2.325, 8.647, 10.354], [0.784, 9.171, 7.658], [3.167, 4.187, 8.78], [1.767, 5.818, 12.054], [0.782, 4.456, 12.253], [6.188, 0.344, 5.76], [8.029, 0.079, 7.605], [1.421, 7.861, 8.343], [0.144, 3.485, 11.11], [2.064, 2.247, 7.531], [4.922, 0.519, 8.113], [6.125, 2.369, 13.02], [10.311, 8.581, 6.52], [8.949, 4.845, 6.272], [3.718, 6.763, 8.978], [6.81, 8.484, 16.785], [0.742, 7.123, 12.336], [8.467, 4.603, 9.114], [4.663, 0.768, 9.692], [1.906, 10.106, 6.974], [2.13, 1.106, 6.398], [8.668, 1.654, 11.454], [5.07, 1.144, 6.612], [5.334, 5.141, 7.63], [9.107, 9.962, 13.537], [8.671, 6.182, 12.11], [6.133, 1.034, 10.324], [7.738, 5.963, 9.58], [7.746, 10.481, 6.0], [3.649, 1.097, 5.814], [9.071, 6.394, 5.766], [5.187, 4.947, 10.245], [3.21, 4.948, 11.963], [9.815, 1.931, 7.499], [0.899, 1.515, 5.399], [5.881, 0.74, 13.181], [9.45, 4.824, 7.828], [9.256, 0.728, 8.438], [8.181, 7.773, 7.926], [7.981, 8.925, 5.56], [5.671, 5.526, 12.784], [7.849, 6.563, 14.799], [8.751, 1.072, 5.282], [3.074, 9.223, 11.619], [7.002, 8.43, 10.317], [1.136, 3.005, 9.953], [2.459, 2.202, 13.7], [6.459, 9.318, 21.984], [2.973, 5.27, 18.218], [8.209, 6.734, 20.886], [4.706, 1.482, 20.883], [0.941, 7.831, 17.029], [4.707, 6.731, 20.887], [8.627, 3.74, 18.382], [6.814, 4.545, 18.539], [7.997, 10.015, 14.719], [0.742, 2.178, 17.024], [4.643, 4.192, 18.108], [1.206, 10.612, 22.354], [1.534, 8.613, 15.219], [9.962, 5.325, 20.406], [3.776, 9.928, 14.495], [9.958, 9.32, 21.985], [1.207, 6.732, 20.89], [9.954, 10.574, 20.401], [1.204, 6.516, 18.739], [1.399, 1.448, 18.787], [2.956, 10.569, 20.399], [9.958, 4.068, 21.987], [6.459, 2.595, 20.595], [1.205, 2.918, 22.411], [4.56, 6.655, 18.803], [8.196, 6.974, 16.654], [3.427, 4.236, 15.772], [8.122, 6.271, 18.635], [8.209, 8.169, 22.412], [2.127, 5.906, 13.844], [4.707, 10.61, 22.356], [8.321, 10.284, 16.778], [9.959, 7.85, 20.595], [-0.038, 0.13, 13.957], [7.554, 0.795, 18.37], [8.206, 10.611, 22.36], [4.94, 7.666, 17.159], [8.209, 1.482, 20.885], [2.958, 9.318, 21.984], [-0.386, 5.047, 18.38], [1.207, 8.172, 22.414], [2.936, 6.781, 16.688], [6.477, 2.829, 17.262], [6.46, 10.568, 20.4], [2.957, 7.844, 20.598], [6.294, 8.703, 13.017], [1.546, 9.19, 18.207], [6.19, 0.523, 16.292], [5.678, 9.741, 14.78], [9.957, 2.602, 20.592], [7.104, 6.814, 13.09], [-0.42, 6.157, 16.711], [6.458, 7.845, 20.596], [8.204, 5.36, 22.357], [2.852, 10.621, 18.222], [9.7, 1.081, 16.651], [7.524, 2.55, 12.166], [4.708, 2.918, 22.409], [2.954, 5.317, 20.404], [1.964, 0.384, 14.253], [0.55, 3.449, 15.488], [6.455, 5.319, 20.401], [2.957, 2.595, 20.596], [4.706, 5.36, 22.359], [2.956, 4.067, 21.987], [8.209, 2.919, 22.413], [1.205, 1.484, 20.882], [6.409, 5.547, 16.76], [4.708, 8.169, 22.41], [6.458, 4.066, 21.985], [1.207, 5.361, 22.366], [2.184, 0.974, 16.347], [5.321, 3.923, 16.035], [2.012, 3.955, 14.352], [1.304, 4.012, 18.05], [9.467, 8.62, 16.93], [3.063, 7.642, 14.458], [6.434, 9.951, 11.49], [4.194, 9.383, 17.299], [4.977, 3.076, 12.129], [6.17, 3.076, 14.475], [9.142, 8.464, 12.934], [4.967, 7.656, 15.064]]}, "run_times": ["melt and quench of 2 cells with the learned potential PET-MAD, 64 runs (156 atoms): 2,024 to 5,084 s each on 4 vCPUs (AMD EPYC, Intel Xeon).", "r²SCAN relaxation, 128 runs (156 atoms): 91 to 918 s each on 16 vCPUs (AMD EPYC, Intel Xeon).", "HSE06 single point, 4 runs (156 atoms): 401 to 711 s each on 16 vCPUs (AMD EPYC, Intel Xeon)."]}